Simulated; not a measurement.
{"material": "Cr(110) on Mo-ended MoC(0001) (tungsten carbide structure)", "family": "metal films on conducting carbides and nitrides", "design": {"metal": "Cr(110)", "substrate": "MoC(0001):Mo"}, "interface": "Cr(110) on Mo-ended MoC(0001) (tungsten carbide structure)", "metal_structure": "bcc", "model": "A clean film on a clean face, at 0 K. It is strained to a common cell with at least six of its atoms to a layer, and never to a smaller one or a multiple of that, even where the two lattices match, so it usually meets the face at many different sites. The work of adhesion is the work to part them, or twice the metal's surface energy if that is less. The contact angle follows from it by the Young–Dupré equation.", "method": "r²SCAN+rVV10 with PAW at 450 eV, in our DFT code. The learned potential PET-MAD searched for the face's reconstruction and the film's placing, and DFT relaxed the lowest that it found, with the ceramic's lower half held and the film's outer layers rigid. There is no dipole correction. Each material's crystal and surface energy, and an insulator's band edges, were calculated once beforehand, and aren't among this design's timed runs.", "check_against_measurements": {"summary": "The work of adhesion was compared with published wetting, mostly read at second hand (Samsonov 1980, Xiao 1996, Nicholas 1998, Frage 2002, and others). Nearly all is of liquid drops, whose works were divided by 0.78, the median ratio of the liquids' measured tensions to the calculated surface energies. Only six pairs on these crystals were scored, too few for a verdict. Changes between Ag, Cu, Co and Ni on TiN were 0.89 J/m² off, against 1.68 for predicting none. The one change of substrate was 2.7 J/m² off, against a single doubtful angle for Co on ZrN, so the least change is supported only for a change of metal. On TiN and TiC, Ag, Cu, Co and Sn came out 0.5 to 1.2 J/m² too high. Pairs that reacted in the laboratory or were disputed were left out, though some are allowed here, such as Co on TiC. The angle was not scored, and the height is unchecked. Those six are all on the rock salt structure. Two that were found later, Cu on Mo₂C and Ag on Ti₂SnC, were missed by 0.1 and 0.2 J/m². The second was calculated to wet fully, so its value is just twice silver's surface energy. The other structures are unchecked, as are films of Sb, Bi and compounds.", "properties": {"work of adhesion": {"bar": "missed, with an error in a change of 1.30 J/m² where at most 0.45 was allowed, on 4 independent changes where 8 were needed", "least_change_taken_as_resolved": "1.5 J/m²"}}}, "warnings": ["This face's ending names its highest atoms, or an ionic crystal's highest cation, which needn't make up its whole outer plane.", "This method makes chromium far too magnetic, with 2.4 to 2.8 μB inside test films and a lattice constant of 2.945 Å in our DFT code, and 2.7 μB and 2.950 Å for the crystal in VASP, against a measured 0.62 μB and 2.884 Å (as quoted by Harris-Lee et al. 2021, arXiv:2103.02532). Held nonmagnetic, in cells of other strains, its surface energy was a quarter higher, and its work to part about 0.1 J/m² higher on three oxides and 1.0 higher on one nitride. So its values needn't be real chromium's.", "The pair was screened for reactions by a potential with no spin, which can miss this metal's."], "work_of_adhesion_J_per_m2": 4.61, "work_to_part_J_per_m2": 4.61, "work_to_part_before_sides_relax_J_per_m2": 4.75, "work_to_part_by_PET_MAD_J_per_m2": 5.59, "given_back_as_sides_relax_J_per_m2": {"film": 0.07, "ceramic": 0.08}, "contact_angle_degrees": 62, "metal_surface_energy_J_per_m2": 3.13, "ceramic_surface_energy_mean_of_both_faces_J_per_m2": 5.04, "first_layer_above_highest_ceramic_atom_angstrom": 2.33, "first_layer_to_nearest_ceramic_atom": {"Cr–Mo": {"least_angstrom": 2.54, "mean_angstrom": 2.63, "film_atoms": 12, "film_atoms_near_the_least": 12, "near_means_within_angstrom": 0.35}, "Cr–C": {"least_angstrom": 3.71, "mean_angstrom": 3.84, "film_atoms": 12, "film_atoms_near_the_least": 12, "near_means_within_angstrom": 0.35}}, "in_the_top_angstrom_of_a_cell_of_the_bare_face": "1 Mo", "area_angstrom2": 73.1, "film_principal_strains": [0.0071, -0.0133], "angle_as_laid_between_film_shortest_in_plane_bond_and_face_shortest_repeat_degrees": 19.1, "k_mesh": [5, 2, 1], "crystals": ["MoC is indexed in P-6m2, with a = 2.906 Å, c = 2.815 Å, as DFT relaxed it. It started from the Materials Project's entry mp-2305, which PET-MAD relaxed first."], "structure_relaxed_by_PET_MAD": {"cell_angstrom": [[4.359, 2.517, 0.0], [-7.265, 12.583, 0.0], [0.0, 0.0, 25.937]], "elements": ["Mo", "Mo", "Mo", "Mo", "Mo", "Mo", "Mo", "Mo", "Mo", "Mo", "C", "C", "C", "C", "C", "C", "C", "C", "C", "C", "Mo", "Mo", "Mo", "Mo", "Mo", "Mo", "Mo", "Mo", "Mo", "Mo", "C", "C", "C", "C", "C", "C", "C", "C", "C", "C", "Mo", "Mo", "Mo", "Mo", "Mo", "Mo", "Mo", "Mo", "Mo", "Mo", "C", "C", "C", "C", "C", "C", "C", "C", "C", "C", "Cr", "Cr", "Cr", "Cr", "Cr", "Cr", "Cr", "Cr", "Cr", "Cr", "Cr", "Cr", "Cr", "Cr", "Cr", "Cr", "Cr", "Cr", "Cr", "Cr", "Cr", "Cr", "Cr", "Cr", "Cr", "Cr", "Cr", "Cr", "Cr", "Cr", "Cr", "Cr", "Cr", "Cr", "Cr", "Cr", "Cr", "Cr", "Cr", "Cr", "Cr", "Cr", "Cr", "Cr", "Cr", "Cr", "Cr", "Cr"], "positions_angstrom": [[-5.859, 10.019, 12.186], [-4.388, 12.566, 12.248], [-4.281, 7.516, 12.23], [-2.93, 10.121, 12.226], [-2.935, 5.016, 12.248], [-1.437, 7.579, 12.188], [-1.477, 2.571, 12.226], [-0.047, 4.986, 12.186], [-7.248, 12.612, 12.188], [1.531, 2.482, 12.23], [-1.431, 10.875, 10.852], [-4.389, 10.904, 10.836], [0.015, 8.387, 10.817], [-2.895, 8.411, 10.84], [1.422, 5.87, 10.836], [-1.473, 5.883, 10.85], [2.917, 3.378, 10.84], [0.022, 3.325, 10.852], [-2.926, 13.433, 10.85], [1.468, 0.837, 10.817], [-5.815, 10.066, 9.412], [-4.361, 12.584, 9.418], [-4.357, 7.552, 9.416], [-2.906, 10.066, 9.418], [-2.908, 5.034, 9.418], [-1.454, 7.552, 9.407], [-1.454, 2.516, 9.418], [-0.003, 5.033, 9.412], [-0.001, 0.002, 9.407], [1.455, 2.518, 9.416], [-1.453, 10.905, 8.069], [-4.359, 10.905, 8.069], [-0.0, 8.389, 8.069], [-2.906, 8.389, 8.069], [1.453, 5.872, 8.069], [-1.453, 5.872, 8.069], [2.906, 3.356, 8.069], [-0.0, 3.356, 8.069], [-2.906, 13.422, 8.069], [1.453, 0.839, 8.069], [-5.812, 10.068, 6.581], [-4.359, 12.584, 6.581], [-4.359, 7.551, 6.581], [-2.906, 10.068, 6.581], [-2.906, 5.034, 6.581], [-1.453, 7.551, 6.581], [-1.453, 2.518, 6.581], [0.0, 5.034, 6.581], [0.0, 0.001, 6.581], [1.453, 2.518, 6.581], [-1.452, 10.907, 5.5], [-4.358, 10.907, 5.5], [0.001, 8.39, 5.5], [-2.905, 8.39, 5.5], [1.454, 5.873, 5.5], [-1.452, 5.873, 5.5], [2.907, 3.357, 5.5], [0.001, 3.357, 5.5], [-2.905, 13.423, 5.5], [1.454, 0.84, 5.5], [3.21, 4.194, 14.473], [5.824, 3.055, 14.44], [4.954, 8.157, 14.453], [-0.611, 10.704, 14.465], [2.134, 9.333, 14.443], [1.243, 14.427, 14.471], [5.201, 5.67, 14.465], [3.587, 1.783, 14.443], [2.696, 6.877, 14.471], [1.757, 11.744, 14.473], [0.012, 8.088, 14.44], [-0.858, 13.19, 14.453], [3.981, 6.225, 16.389], [6.635, 4.944, 16.413], [1.339, 7.481, 16.409], [0.385, 12.507, 16.413], [3.04, 11.231, 16.396], [-2.294, 13.772, 16.418], [4.494, 3.681, 16.396], [-0.114, 15.031, 16.409], [1.838, 4.957, 16.413], [0.824, 9.977, 16.413], [3.518, 8.738, 16.418], [-1.831, 11.259, 16.389], [3.149, 4.326, 18.354], [5.813, 3.067, 18.354], [4.844, 8.101, 18.354], [-0.483, 10.617, 18.354], [2.18, 9.359, 18.354], [1.212, 14.392, 18.354], [5.329, 5.584, 18.354], [3.633, 1.809, 18.354], [2.665, 6.842, 18.354], [1.696, 11.876, 18.354], [0.001, 8.101, 18.354], [-0.968, 13.134, 18.354], [3.997, 6.213, 20.436], [6.66, 4.955, 20.436], [1.333, 7.471, 20.436], [0.364, 12.505, 20.436], [3.028, 11.246, 20.436], [-2.3, 13.763, 20.436], [4.481, 3.696, 20.436], [-0.12, 15.021, 20.436], [1.817, 4.955, 20.436], [0.848, 9.988, 20.436], [3.512, 8.73, 20.436], [-1.815, 11.246, 20.436]]}, "structure_relaxed_by_DFT": {"cell_angstrom": [[4.359, 2.517, 0.0], [-7.265, 12.583, 0.0], [0.0, 0.0, 25.937]], "elements": ["Mo", "Mo", "Mo", "Mo", "Mo", "Mo", "Mo", "Mo", "Mo", "Mo", "C", "C", "C", "C", "C", "C", "C", "C", "C", "C", "Mo", "Mo", "Mo", "Mo", "Mo", "Mo", "Mo", "Mo", "Mo", "Mo", "C", "C", "C", "C", "C", "C", "C", "C", "C", "C", "Mo", "Mo", "Mo", "Mo", "Mo", "Mo", "Mo", "Mo", "Mo", "Mo", "C", "C", "C", "C", "C", "C", "C", "C", "C", "C", "Cr", "Cr", "Cr", "Cr", "Cr", "Cr", "Cr", "Cr", "Cr", "Cr", "Cr", "Cr", "Cr", "Cr", "Cr", "Cr", "Cr", "Cr", "Cr", "Cr", "Cr", "Cr", "Cr", "Cr", "Cr", "Cr", "Cr", "Cr", "Cr", "Cr", "Cr", "Cr", "Cr", "Cr", "Cr", "Cr", "Cr", "Cr", "Cr", "Cr", "Cr", "Cr", "Cr", "Cr", "Cr", "Cr", "Cr", "Cr"], "positions_angstrom": [[-5.852, 10.011, 12.232], [-4.386, 12.579, 12.272], [-4.269, 7.525, 12.241], [-2.9, 10.122, 12.246], [-2.933, 5.029, 12.272], [-1.438, 7.573, 12.224], [-1.447, 2.572, 12.246], [-0.04, 4.978, 12.232], [-7.25, 12.606, 12.224], [1.543, 2.492, 12.241], [-1.421, 10.883, 10.891], [-4.387, 10.896, 10.895], [-0.0, 8.385, 10.876], [-2.882, 8.421, 10.878], [1.425, 5.863, 10.895], [-1.468, 5.881, 10.894], [2.93, 3.387, 10.878], [0.032, 3.333, 10.891], [-2.92, 13.431, 10.894], [1.453, 0.835, 10.876], [-5.81, 10.065, 9.43], [-4.359, 12.581, 9.436], [-4.353, 7.552, 9.429], [-2.904, 10.067, 9.432], [-2.906, 5.031, 9.436], [-1.45, 7.551, 9.426], [-1.451, 2.517, 9.432], [0.002, 5.032, 9.43], [0.002, 0.001, 9.426], [1.459, 2.518, 9.429], [-1.453, 10.905, 8.069], [-4.359, 10.905, 8.069], [0.0, 8.389, 8.069], [-2.906, 8.389, 8.069], [1.453, 5.872, 8.069], [-1.453, 5.872, 8.069], [2.906, 3.356, 8.069], [0.0, 3.356, 8.069], [-2.906, 13.422, 8.069], [1.453, 0.839, 8.069], [-5.812, 10.068, 6.581], [-4.359, 12.584, 6.581], [-4.359, 7.551, 6.581], [-2.906, 10.068, 6.581], [-2.906, 5.034, 6.581], [-1.453, 7.551, 6.581], [-1.453, 2.518, 6.581], [0.0, 5.034, 6.581], [0.0, 0.001, 6.581], [1.453, 2.518, 6.581], [-1.452, 10.907, 5.5], [-4.358, 10.907, 5.5], [0.001, 8.39, 5.5], [-2.905, 8.39, 5.5], [1.454, 5.873, 5.5], [-1.452, 5.873, 5.5], [2.907, 3.357, 5.5], [0.001, 3.357, 5.5], [-2.905, 13.423, 5.5], [1.454, 0.84, 5.5], [3.087, 4.182, 14.616], [5.755, 3.088, 14.574], [4.882, 8.169, 14.612], [-0.669, 10.67, 14.579], [2.118, 9.301, 14.609], [1.227, 14.397, 14.601], [5.143, 5.636, 14.579], [3.571, 1.752, 14.609], [2.68, 6.848, 14.601], [1.634, 11.732, 14.616], [-0.057, 8.121, 14.574], [-0.93, 13.203, 14.612], [3.948, 6.202, 16.696], [6.6, 4.93, 16.696], [1.294, 7.467, 16.701], [0.32, 12.491, 16.692], [2.979, 11.228, 16.69], [-2.337, 13.761, 16.691], [4.432, 3.678, 16.69], [-0.158, 15.017, 16.701], [1.773, 4.941, 16.692], [0.788, 9.963, 16.696], [3.475, 8.728, 16.691], [-1.864, 11.236, 16.696], [3.105, 4.314, 18.783], [5.769, 3.056, 18.783], [4.8, 8.089, 18.783], [-0.527, 10.606, 18.783], [2.136, 9.347, 18.783], [1.168, 14.38, 18.783], [5.285, 5.572, 18.784], [3.59, 1.797, 18.784], [2.621, 6.831, 18.784], [1.652, 11.864, 18.784], [-0.043, 8.089, 18.784], [-1.012, 13.122, 18.784], [3.953, 6.201, 20.866], [6.616, 4.943, 20.866], [1.289, 7.46, 20.866], [0.32, 12.493, 20.866], [2.984, 11.235, 20.866], [-2.344, 13.751, 20.866], [4.437, 3.685, 20.866], [-0.164, 15.01, 20.866], [1.773, 4.943, 20.866], [0.805, 9.976, 20.866], [3.468, 8.718, 20.866], [-1.859, 11.235, 20.866]]}, "run_times": ["search of a film's placings with PET-MAD (108 atoms): 60 s on 16 vCPUs (AMD EPYC).", "r²SCAN+rVV10 relaxation of a slab in our DFT code (108 atoms): 596 s on 60 vCPUs (AMD EPYC).", "r²SCAN+rVV10 relaxation of a slab in our DFT code, 6 runs (48 to 60 atoms): 34 to 252 s each on 16 vCPUs (AMD EPYC, Intel Xeon)."]}